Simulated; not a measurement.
{"formula": "KCu4Cl7", "space_group": "Pmn2_1", "property": "orbital make-up of the electronic states", "method": {"name": "r²SCAN+U+rVV10 (U = 3 eV on Cu), with Löwdin's projections of the states", "program": "our DFT code", "known_error": "In our tests on eleven compounds of Cr to Ni, VASP's U, which acts on other orbitals than our DFT code's, gave the d states 1 to 9 points more of the valence edge, in one made the lowest empty state another band's, and moved the d states' centre up by up to 0.4 eV and the anion's p down by up to 0.6 in the five where those were compared, while another choice of orbitals often changes a share by 10 to 60% of itself."}, "notes": ["Our DFT code projects the states on free atoms' orbitals, made orthogonal by Löwdin's method, and our own script averages over energy, so counts and shares are approximate.", "A shell's centre is the mean energy of the middle 80% of its filled states, over all its element's atoms, and its marks are the means around their 10% and 90% points. Its count includes its share of the bonds, so a formally empty shell has one too.", "Energies are from the Fermi level, and states are counted down to −12 eV, or −17 for K 3p and Cl 3p. A shell may have gaps between its marks, so its centre is a mean and needn't be a level. Weight in a distant band can pull a mark far out, and the centre too.", "The U lowers the filled states of the shell that it acts on and raises the empty ones, so these figures depend on its size.", "Densities of states are of both spins, and are converged to about 5%, except beside narrow peaks and in dips. Those at the Fermi level are averaged over about 0.1 eV, so beside a steep edge they take in its tail.", "The empty d shell of K isn't projected on, though those of Ca, Sr and Ba are. So the other atoms' figures take in part of that weight, and can read up to about a fifth higher than they would beside one of those three.", "The rest of the states lies in shells that aren't named, such as most elements' outer s, or in no orbital, as between the atoms. Most metals' empty p shells aren't projected on, so their neighbours' counts and shares take in part of that weight.", "The remaining notes are on the crystal's structure and ground state.", "r²SCAN+U+rVV10 can choose the wrong magnetic order, or give one to a crystal that really has none."], "caution": "The crystal's structure or ground state is in some doubt; see the notes after the results.", "structure": {"cell": {"a": 15.441, "b": 5.942, "c": 5.892}, "sites": [["K", "2a", 0, 0.1824, 0], ["Cu", "4b", 0.1221, 0.647, 0.395], ["Cu", "4b", 0.2521, 0.8206, 0.9329], ["Cl", "2a", 0, 0.8115, 0.5151], ["Cl", "4b", 0.1147, 0.2909, 0.514], ["Cl", "4b", 0.1165, 0.7188, 0.0129], ["Cl", "4b", 0.2529, 0.8008, 0.5251]], "relaxed_in": "r²SCAN+U+rVV10 (U = 3 eV on Cu)", "starting_structure": "a calculated one from the Alexandria database"}, "values": {"filled_shells": {"K 3p": {"electrons_per_atom": 6.0, "centre_eV": -12.99, "lower_mark_eV": -13.0, "upper_mark_eV": -12.9}, "Cu 3d": {"electrons_per_atom": 9.6, "centre_eV": -2.71, "lower_mark_eV": -4.5, "upper_mark_eV": -1.0}, "Cl 3p": {"electrons_per_atom": 5.6, "centre_eV": -3.2, "lower_mark_eV": -5.0, "upper_mark_eV": -1.0}}, "states_at_the_fermi_level_per_eV_per_atom": 0.15, "mean_states_per_eV_per_atom_in_ranges_from_the_fermi_level": {"−1.5 to 0 eV": 0.89, "−0.3 to 0 eV": 0.38, "0 to 0.3 eV": 0.41, "0 to 1.5 eV": 0.11}, "shares_at_the_fermi_level_percent": {"Cu 3d": 62, "Cl 3p": 35, "the rest": 3}, "states_at_the_fermi_level_per_eV_per_atom_of_its_element": {"Cu 3d": 0.27, "Cl 3p": 0.089}}, "ground_state": {"method": "r²SCAN+U+rVV10", "program": "our DFT code", "energy_above_hull_meV_per_atom": 33, "magnetic_order": "ferromagnetic", "kind_of_order_is_decided_in_this_method": false}, "notes_on_the_results": {"notes": ["Within 1.5 eV of the Fermi level the density of states, per eV and atom and averaged over about 0.1 eV, is highest (1.55) at −1.10 eV. Within 1.5 eV of the Fermi level it is lowest (0.000) at the upper end of that range.", "The remaining notes are on the crystal's structure and ground state.", "The crystal's relaxation moved far from the starting structure.", "The magnetic order is undecided, since the lowest states are too close to rank with confidence.", "The electrons with a U may settle in several states, and this is the lowest that a search found in this cell.", "The crystal comes out as a metal with its U, which suits insulators: a U favours moments, and an order of charges or orbitals that would open a gap can be missed."]}, "run_times": {"this_property": ["Our DFT code, r²SCAN+U+rVV10 single point with density of states (24 atoms, 108 k-points, 605-point k-mesh for the density of states, spin-polarised): 11 min on 16 vCPUs (Intel Xeon)."]}}